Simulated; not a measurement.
{"formula": "LaCoIn5", "space_group": "P4/mmm", "property": "orbital make-up of the electronic states", "method": {"name": "r²SCAN, with Löwdin's projections of the states", "program": "our DFT code", "known_error": "In our tests on 61 crystals, our DFT code and VASP agreed within 0.05 eV on a centre and 1 point on a share nine times in ten, but another choice of orbitals often changes a share by 10 to 60% of itself, and typically moves a centre by 0.1 eV, or by 0.3 for an early metal's d and 0.7 for a metal's p."}, "notes": ["Our DFT code projects the states on free atoms' orbitals, made orthogonal by Löwdin's method, and our own script averages over energy, so counts and shares are approximate.", "A shell's centre is the mean energy of the middle 80% of its filled states, over all its element's atoms, and its marks are the means around their 10% and 90% points. Its count includes its share of the bonds, so a formally empty shell has one too.", "Energies are from the Fermi level, and states are counted down to −12 eV, or −17 for La 5d, In 5s and In 5p. A shell may have gaps between its marks, so its centre is a mean and needn't be a level. Weight in a distant band can pull a mark far out, and the centre too.", "Densities of states are of both spins, and are converged to about 5%, except beside narrow peaks and in dips. Those at the Fermi level are averaged over about 0.1 eV, so beside a steep edge they take in its tail.", "The rest of the states lies in shells that aren't named, such as most elements' outer s, or in no orbital, as between the atoms. Most metals' empty p shells aren't projected on, so their neighbours' counts and shares take in part of that weight.", "The d shell of La is wide enough to take in part of the neighbours' states, so its weight in the filled states and at the Fermi level can be too high.", "The f shell of La is empty in the free atom, so its count is mixed in from other states, and its weight in the filled states and at the Fermi level depends much on the projection.", "These states are calculated without spin–orbit coupling, which would split In 5p.", "The remaining notes are on the crystal's structure and ground state.", "r²SCAN puts the magnetic metals Cr, Fe and Co too low in energy beside many of their compounds, so one that has been made can seem unstable, most of all where that element is among its competing phases."], "caution": "The crystal's structure or ground state is in some doubt; see the notes after the results.", "values": {"filled_shells": {"La 5d": {"electrons_per_atom": 2.6, "centre_eV": -2.36, "lower_mark_eV": -6.0, "upper_mark_eV": -0.6}, "La 4f": {"electrons_per_atom": 0.1, "centre_eV": -1.28, "lower_mark_eV": -3.9, "upper_mark_eV": -0.1}, "Co 3d": {"electrons_per_atom": 8.0, "centre_eV": -1.47, "lower_mark_eV": -2.6, "upper_mark_eV": -0.5}, "In 5s": {"electrons_per_atom": 1.1, "centre_eV": -5.52, "lower_mark_eV": -8.2, "upper_mark_eV": -2.4}, "In 5p": {"electrons_per_atom": 1.9, "centre_eV": -2.98, "lower_mark_eV": -7.0, "upper_mark_eV": -0.8}}, "states_at_the_fermi_level_per_eV_per_atom": 0.44, "mean_states_per_eV_per_atom_in_ranges_from_the_fermi_level": {"−1.5 to 0 eV": 0.79, "−0.3 to 0 eV": 0.43, "0 to 0.3 eV": 0.48, "0 to 1.5 eV": 0.49}, "shares_at_the_fermi_level_percent": {"In 5p": 36, "Co 3d": 34, "La 5d": 13, "In 5s": 9, "La 4f": 4, "the rest": 3}, "states_at_the_fermi_level_per_eV_per_atom_of_its_element": {"La 5d": 0.41, "La 4f": 0.14, "Co 3d": 1.05, "In 5s": 0.056, "In 5p": 0.22}}, "structure": {"cell": {"a": 4.645, "c": 7.644}, "sites": [["La", "1a", 0, 0, 0], ["Co", "1b", 0, 0, 0.5], ["In", "1c", 0.5, 0.5, 0], ["In", "4i", 0, 0.5, 0.3124]], "relaxed_in": "r²SCAN", "starting_structure": "a calculated one from the Materials Project"}, "ground_state": {"method": "r²SCAN", "program": "our DFT code", "energy_above_hull_meV_per_atom": 16, "magnetic_order": "antiferromagnetic"}, "notes_on_the_results": {"notes": ["Within 1.5 eV of the Fermi level the density of states, per eV and atom and averaged over about 0.1 eV, is highest (1.11) at −1.45 eV. It stays above half of that from −2.43 to −0.53 eV. Within 1.5 eV of the Fermi level it is lowest (0.41) at −0.15 eV.", "The remaining notes are on the crystal's structure and ground state.", "Only some starts reach its moments, and DFT often gives such a metal moments that the real one lacks, so this one's may not be real."]}, "run_times": {"this_property": ["Our DFT code, r²SCAN single point with density of states (14 atoms, 6×6×6 k-mesh, 11×11×11 k-mesh for the density of states, spin-polarised): 38 s on 16 vCPUs (AMD EPYC)."]}}